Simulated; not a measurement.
{"series": "Ions by the loss of F from MF(CO), in the gas", "what_changes": "the central atom, M", "about": "These values are gathered from the members' own records, and the series may have further members that aren't given here. A pair of members is compared in the methods that have both. The methods disagree on it if two put it in opposite orders, each by more than any stated margin, and it's otherwise too close to tell if one is within that margin. Signs are counted likewise. A percentage is null where the mean size is within the margin. Agreement between methods doesn't show that they're right.", "quantities": [{"quantity": "the threshold at 0 K of dissociative attachment, with the electron on what is lost, in eV", "methods_and_checks": ["A threshold is the least energy that an electron has to bring for the parts at rest, with no barrier or resonance calculated, and a negative one means that the step gives out energy. Single points in PySCF, in a triple-zeta basis with diffuse functions (quadruple zeta for CCSD(T)), on ωB97X-D3(BJ) structures, with a shared spin–orbit shift and, unless the value is vertical, zero-point energy. A member may never have been made. Each ion has the lowest form that any start reached. Other isomers weren't searched for, and may lie lower. Thresholds of attachment aren't checked against measurements."], "members": [{"member": "e⁻ + FeF(CO) → Fe(CO) + F⁻", "note": "The methods disagree on the spin of Fe(CO): in CCSD(T) the triplet, at the anion's structure, is 0.06 eV below the relaxed quintet that is given, in electronic energy. The methods disagree on the spin of Fe(CO): the triplet is lower in ωB97M-V, by up to 0.18 eV. The relaxed Fe(CO) is taken as the quintet in every method. In the reference determinant of B2GP-PLYP-D3(BJ), FeF(CO) is a mixture of spins (⟨S²⟩ is 4.07, against 3.75 for a pure quartet), which makes B2GP-PLYP-D3(BJ) less sure.", "ωB97M-V": 2.48, "PBE0-D3(BJ)": 2.36, "r²SCAN-D4": 2.47, "B2GP-PLYP-D3(BJ)": 2.4, "CCSD(T)": 2.49}, {"member": "e⁻ + RuF(CO) → Ru(CO) + F⁻", "ωB97M-V": 0.99, "PBE0-D3(BJ)": 1.04, "r²SCAN-D4": 1.13, "B2GP-PLYP-D3(BJ)": 0.85, "CCSD(T)": 1.05}, {"member": "e⁻ + CoF(CO) → Co(CO) + F⁻", "note": "In ωB97M-V, Co(CO) is a mixture of spins (⟨S²⟩ is 0.99, against 0.75 for a pure doublet), and no energy is corrected for that.", "ωB97M-V": 2.19, "PBE0-D3(BJ)": 2.27, "r²SCAN-D4": 2.29, "B2GP-PLYP-D3(BJ)": 2.45, "CCSD(T)": 2.22}, {"member": "e⁻ + IrF(CO) → Ir(CO) + F⁻", "ωB97M-V": 0.91, "PBE0-D3(BJ)": 0.96, "r²SCAN-D4": 1.05, "B2GP-PLYP-D3(BJ)": 0.67, "CCSD(T)": 0.74}], "agreement": {"margin": 0.05, "all methods": {"on_each_member's_sign": {"agree": 4, "disagree": 0}, "on_each_pair's_order": {"agree": 5, "disagree": 0, "too_close_to_tell": 1}}, "PBE0-D3(BJ) against ωB97M-V": {"on_each_member's_sign": {"agree": 4, "disagree": 0}, "on_each_pair's_order": {"agree": 6, "disagree": 0}, "mean_difference": 0.015, "mean_absolute_difference_as_percent_of_the_mean_size": 4.6, "mean_absolute_difference_in_changes_between_members_as_percent_of_their_mean_size": 10.2}, "r²SCAN-D4 against ωB97M-V": {"on_each_member's_sign": {"agree": 4, "disagree": 0}, "on_each_pair's_order": {"agree": 6, "disagree": 0}, "mean_difference": 0.0925, "mean_absolute_difference_as_percent_of_the_mean_size": 5.9, "mean_absolute_difference_in_changes_between_members_as_percent_of_their_mean_size": 8.3}, "B2GP-PLYP-D3(BJ) against ωB97M-V": {"on_each_member's_sign": {"agree": 4, "disagree": 0}, "on_each_pair's_order": {"agree": 5, "disagree": 0, "too_close_to_tell": 1}, "mean_difference": -0.05, "mean_absolute_difference_as_percent_of_the_mean_size": 11.0, "mean_absolute_difference_in_changes_between_members_as_percent_of_their_mean_size": 26.4}, "CCSD(T) against ωB97M-V": {"on_each_member's_sign": {"agree": 4, "disagree": 0}, "on_each_pair's_order": {"agree": 6, "disagree": 0}, "mean_difference": -0.0175, "mean_absolute_difference_as_percent_of_the_mean_size": 4.1, "mean_absolute_difference_in_changes_between_members_as_percent_of_their_mean_size": 12.0}}}, {"quantity": "the threshold at 0 K of dissociative ionisation, in eV", "methods_and_checks": ["A threshold is the least energy that an electron has to bring for the parts at rest, with no barrier or resonance calculated, and a negative one means that the step gives out energy. Single points in PySCF, in a triple-zeta basis with diffuse functions (quadruple zeta for CCSD(T)), on ωB97X-D3(BJ) structures, with a shared spin–orbit shift and, unless the value is vertical, zero-point energy. A member may never have been made. Each ion has the lowest form that any start reached. Other isomers weren't searched for, and may lie lower. The check that follows covers only the members that are marked as within it. On 16 measured thresholds of dissociative ionisation (of halomethanes, three hydrides and three carbonyls), ωB97M-V is off by a mean of 0.25 eV (2.1%), which passes the limit of 3% that was set beforehand, as do its trends."], "members": [{"member": "e⁻ + FeF(CO) → Fe(CO)⁺ + F + 2 e⁻", "note": "ωB97M-V is 0.42 eV from CCSD(T) for this value, so the main value is unsure. In the reference determinant of B2GP-PLYP-D3(BJ), FeF(CO) is a mixture of spins (⟨S²⟩ is 4.07, against 3.75 for a pure quartet), which makes B2GP-PLYP-D3(BJ) less sure.", "ωB97M-V": 12.11, "PBE0-D3(BJ)": 12.28, "r²SCAN-D4": 12.81, "B2GP-PLYP-D3(BJ)": 12.35, "CCSD(T)": 12.53}, {"member": "e⁻ + RuF(CO) → Ru(CO)⁺ + F + 2 e⁻", "ωB97M-V": 11.72, "PBE0-D3(BJ)": 11.85, "r²SCAN-D4": 12.22, "B2GP-PLYP-D3(BJ)": 11.89, "CCSD(T)": 11.93}, {"member": "e⁻ + CoF(CO) → Co(CO)⁺ + F + 2 e⁻", "note": "ωB97M-V is 0.37 eV from CCSD(T) for this value, so the main value is unsure.", "ωB97M-V": 12.14, "PBE0-D3(BJ)": 12.28, "r²SCAN-D4": 12.85, "B2GP-PLYP-D3(BJ)": 12.45, "CCSD(T)": 12.51}, {"member": "e⁻ + IrF(CO) → Ir(CO)⁺ + F + 2 e⁻", "ωB97M-V": 12.66, "PBE0-D3(BJ)": 12.75, "r²SCAN-D4": 13.07, "B2GP-PLYP-D3(BJ)": 12.78, "CCSD(T)": 12.76}], "agreement": {"margin": 0.05, "all methods": {"on_each_member's_sign": {"agree": 4, "disagree": 0}, "on_each_pair's_order": {"agree": 5, "disagree": 0, "too_close_to_tell": 1}}, "PBE0-D3(BJ) against ωB97M-V": {"on_each_member's_sign": {"agree": 4, "disagree": 0}, "on_each_pair's_order": {"agree": 5, "disagree": 0, "too_close_to_tell": 1}, "mean_difference": 0.132, "mean_absolute_difference_as_percent_of_the_mean_size": 1.1, "mean_absolute_difference_in_changes_between_members_as_percent_of_their_mean_size": 8.8}, "r²SCAN-D4 against ωB97M-V": {"on_each_member's_sign": {"agree": 4, "disagree": 0}, "on_each_pair's_order": {"agree": 5, "disagree": 0, "too_close_to_tell": 1}, "mean_difference": 0.58, "mean_absolute_difference_as_percent_of_the_mean_size": 4.8, "mean_absolute_difference_in_changes_between_members_as_percent_of_their_mean_size": 38.6}, "B2GP-PLYP-D3(BJ) against ωB97M-V": {"on_each_member's_sign": {"agree": 4, "disagree": 0}, "on_each_pair's_order": {"agree": 5, "disagree": 0, "too_close_to_tell": 1}, "mean_difference": 0.21, "mean_absolute_difference_as_percent_of_the_mean_size": 1.7, "mean_absolute_difference_in_changes_between_members_as_percent_of_their_mean_size": 22.5}, "CCSD(T) against ωB97M-V": {"on_each_member's_sign": {"agree": 4, "disagree": 0}, "on_each_pair's_order": {"agree": 5, "disagree": 0, "too_close_to_tell": 1}, "mean_difference": 0.275, "mean_absolute_difference_as_percent_of_the_mean_size": 2.3, "mean_absolute_difference_in_changes_between_members_as_percent_of_their_mean_size": 39.3}}}, {"quantity": "the threshold at 0 K of dissociative attachment, with the electron on what remains, in eV", "methods_and_checks": ["A threshold is the least energy that an electron has to bring for the parts at rest, with no barrier or resonance calculated, and a negative one means that the step gives out energy. Single points in PySCF, in a triple-zeta basis with diffuse functions (quadruple zeta for CCSD(T)), on ωB97X-D3(BJ) structures, with a shared spin–orbit shift and, unless the value is vertical, zero-point energy. A member may never have been made. Each ion has the lowest form that any start reached. Other isomers weren't searched for, and may lie lower. Thresholds of attachment aren't checked against measurements."], "members": [{"member": "e⁻ + FeF(CO) → Fe(CO)⁻ + F", "note": "In the reference determinant of B2GP-PLYP-D3(BJ), FeF(CO) is a mixture of spins (⟨S²⟩ is 4.07, against 3.75 for a pure quartet), which makes B2GP-PLYP-D3(BJ) less sure. In ωB97M-V, Fe(CO)⁻ is a mixture of spins (⟨S²⟩ is 4.17, against 3.75 for a pure quartet), and no energy is corrected for that.", "ωB97M-V": 4.84, "PBE0-D3(BJ)": 4.74, "r²SCAN-D4": 4.86, "B2GP-PLYP-D3(BJ)": 5.03, "CCSD(T)": 4.63}, {"member": "e⁻ + RuF(CO) → Ru(CO)⁻ + F", "note": "In the reference determinant of CCSD(T), Ru(CO)⁻ is a mixture of spins (⟨S²⟩ is 1.14, against 0.75 for a pure doublet), which makes CCSD(T) and B2GP-PLYP-D3(BJ) less sure.", "ωB97M-V": 3.41, "PBE0-D3(BJ)": 3.23, "r²SCAN-D4": 3.22, "B2GP-PLYP-D3(BJ)": 3.13, "CCSD(T)": 3.06}, {"member": "e⁻ + CoF(CO) → Co(CO)⁻ + F", "note": "In ωB97M-V, Co(CO)⁻ is a mixture of spins (⟨S²⟩ is 2.25, against 2.00 for a pure triplet), and no energy is corrected for that.", "ωB97M-V": 4.91, "PBE0-D3(BJ)": 4.68, "r²SCAN-D4": 4.57, "B2GP-PLYP-D3(BJ)": 4.99, "CCSD(T)": 4.6}, {"member": "e⁻ + IrF(CO) → Ir(CO)⁻ + F", "note": "ωB97M-V is 0.70 eV from CCSD(T) for this value, so the main value is unsure. The spin–orbit shift, which is only rough for a transition metal's ions, is 0.42 eV for this value.", "ωB97M-V": 3.35, "PBE0-D3(BJ)": 3.0, "r²SCAN-D4": 3.06, "B2GP-PLYP-D3(BJ)": 2.54, "CCSD(T)": 2.65}], "agreement": {"margin": 0.05, "all methods": {"on_each_member's_sign": {"agree": 4, "disagree": 0}, "on_each_pair's_order": {"agree": 5, "disagree": 1}}, "PBE0-D3(BJ) against ωB97M-V": {"on_each_member's_sign": {"agree": 4, "disagree": 0}, "on_each_pair's_order": {"agree": 5, "disagree": 1}, "mean_difference": -0.215, "mean_absolute_difference_as_percent_of_the_mean_size": 5.2, "mean_absolute_difference_in_changes_between_members_as_percent_of_their_mean_size": 13.1}, "r²SCAN-D4 against ωB97M-V": {"on_each_member's_sign": {"agree": 4, "disagree": 0}, "on_each_pair's_order": {"agree": 5, "disagree": 1}, "mean_difference": -0.2, "mean_absolute_difference_as_percent_of_the_mean_size": 5.1, "mean_absolute_difference_in_changes_between_members_as_percent_of_their_mean_size": 19.3}, "B2GP-PLYP-D3(BJ) against ωB97M-V": {"on_each_member's_sign": {"agree": 4, "disagree": 0}, "on_each_pair's_order": {"agree": 5, "disagree": 0, "too_close_to_tell": 1}, "mean_difference": -0.205, "mean_absolute_difference_as_percent_of_the_mean_size": 8.2, "mean_absolute_difference_in_changes_between_members_as_percent_of_their_mean_size": 55.0}, "CCSD(T) against ωB97M-V": {"on_each_member's_sign": {"agree": 4, "disagree": 0}, "on_each_pair's_order": {"agree": 5, "disagree": 0, "too_close_to_tell": 1}, "mean_difference": -0.393, "mean_absolute_difference_as_percent_of_the_mean_size": 9.5, "mean_absolute_difference_in_changes_between_members_as_percent_of_their_mean_size": 24.7}}}]}